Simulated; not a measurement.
{"formula": "CsYHgSe3", "space_group": "Cmcm", "property": "the band gap in LAK, TASK, mTASK or HLE17, semilocal stand-ins for a hybrid", "method": {"name": "a meta-GGA made for gaps, starting from the crystal as relaxed in r²SCAN+rVV10", "program": "VASP 6.6.1", "settings": {"functional": "mTASK"}, "run_in": "mTASK", "in_general": "Each meta-GGA is self-consistent on the ground state's structure and magnetic order, without spin–orbit coupling. In our tests against measured gaps, mean errors for s–p semiconductors and wide-gap insulators were: TASK +0.1 and −0.5 eV, mTASK +0.4 and +0.5, LAK −0.2 and −2.4, HLE17 −0.3 and −1.7, and r²SCAN −0.6 and −2.5. All were low for oxides with empty d shells, and TASK averaged −0.7 in oxides and fluorides. VASP gives the levels, and our own scripts find the band edges. Any check in GPAW calls Libxc through a wrapper of our own for LAK and HLE17, and makes some of its PAW files afresh."}, "structure": {"cell": {"a": 4.237, "b": 15.836, "c": 11.044}, "sites": [["Cs", "4c", 0, 0.2563, 0.25], ["Y", "4a", 0, 0, 0], ["Hg", "4c", 0, 0.549, 0.25], ["Se", "4c", 0, 0.9401, 0.25], ["Se", "8f", 0, 0.3777, 0.5401]], "relaxed_in": "r²SCAN+rVV10", "starting_structure": "a measured one from the Crystallography Open Database"}, "values": {"band_gap_in_mTASK_in_eV": 2.66, "excess_of_the_least_direct_gap_over_the_band_gap_in_mTASK_in_eV": 0}, "notes_on_the_results": {"notes": ["Band gap in mTASK, by VASP, on the structure that r²SCAN+rVV10 gave: 2.66 eV, direct, at Γ.", "Band gap in r²SCAN+rVV10 itself, by our DFT code in the ground state: 1.84 eV, direct, at Γ."]}, "run_times": {"this_calculation": ["VASP, mTASK ground state and band-edge search (12 atoms, 24 k-points): 8.6 min on 16 vCPUs (AMD EPYC)."]}}